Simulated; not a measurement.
{"formula": "TiRuRhAl", "space_group": "F-43m", "property": "relaxed structure and formation energy", "method": {"name": "r²SCAN", "program": "dft", "known_error": "On alloys and other crystals with few anions or none in our tests, it missed measured formation enthalpies by 0.05 eV per atom and volumes by 1.5% on average. Its competing phases and elements may have used one too. Put on one zero, their energies agreed within 0.13 meV per atom in nine of ten, but about one magnetic run in fifty ended in another state."}, "notes": ["A learned potential took the relaxation's first steps, and DFT finished it. No distortion of lower symmetry was looked for, except any that an order of spins or orbitals brings, so the crystal may be unstable against one.", "The hull is built from a list of measured and predicted phases of these elements, in the same method. Most of those were relaxed by a learned potential and then loosely by DFT, which in a few left the potential's cell as it was.", "In our tests the cohesive energies of 22 transition metals missed by 0.4 eV per atom on average, and a compound carries its elements' errors in proportion.", "Our list of phases has no other structure of this formula, so none was compared.", "In an intermetallic compound, boride, carbide or silicide of a transition metal, the gap in r²SCAN can be too wide as well as too narrow."], "caution": "Some of these results are doubtful; see the notes after them.", "structure": {"cell": {"a": 6.048}, "sites": [["Ti", "4a", 0, 0, 0], ["Ru", "4c", 0.25, 0.25, 0.25], ["Rh", "4d", 0.75, 0.75, 0.75], ["Al", "4b", 0.5, 0.5, 0.5]], "relaxed_in": "r²SCAN", "before_relaxation": {"source": "a calculated one from the Alexandria database", "space_group": "F-43m", "cell": {"a": 6.089}, "sites": [["Ti", "4a", 0, 0, 0], ["Ru", "4c", 0.25, 0.25, 0.25], ["Rh", "4d", 0.75, 0.75, 0.75], ["Al", "4b", 0.5, 0.5, 0.5]]}}, "values": {"formation_energy_eV_per_atom": -1.053, "energy_above_hull_meV_per_atom": 0, "cohesive_energy_eV_per_atom": 6.06, "band_gap_eV": 0.08, "gap_is_direct": false, "least_direct_gap_eV": 0.11, "density_g_per_cm3": 8.37, "volume_Å3_per_atom": 13.82, "magnetic_order": "none", "dimensions_of_bonding": 3, "is_polar": false, "nearest_neighbours_Å": {"Ru–Al": 2.62, "Ti–Rh": 2.62}, "neighbours": {"Ti": "4 Rh at 2.62 Å, 4 Ru at 2.62 Å and 6 Al at 3.02 Å", "Ru": "4 Al at 2.62 Å, 4 Ti at 2.62 Å and 6 Rh at 3.02 Å", "Rh": "4 Ti at 2.62 Å, 4 Al at 2.62 Å and 6 Ru at 3.02 Å", "Al": "4 Ru at 2.62 Å, 4 Rh at 2.62 Å and 6 Ti at 3.02 Å"}, "lowest_mixture_of_other_formulas": [{"formula": "RhAl", "space_group": "Pm-3m", "share_of_atoms": 0.5, "formation_energy_eV_per_atom": -1.167, "structure_is_from": "the Materials Project"}, {"formula": "TiRu", "space_group": "Pm-3m", "share_of_atoms": 0.5, "formation_energy_eV_per_atom": -0.839, "structure_is_from": "the Materials Project"}], "energy_above_that_mixture_meV_per_atom": -50}, "notes_on_the_results": {"notes": ["With a gap as narrow as this crystal's, r²SCAN can put the wrong valley lowest, as it does in Ge.", "The formation energy is relative to ω-Ti (lower in r²SCAN than its usual form), hcp Ru, fcc Rh and fcc Al.", "The relaxed crystal is itself among the listed phases, one from Alexandria.", "No lower state came from starting with parallel spins.", "The band gap is indirect, from Γ to a point near k = (0.62, 0, 0). The least direct gap lies at Γ. Here k is in the reciprocal axes of the conventional cell."]}, "run_times": {"relaxation_and_ground_state": ["The learned potential PET-MAD, first guess at the structure, which DFT may not use (4 atoms): 19 s on 4 vCPUs (AMD EPYC).", "r²SCAN single point, 4 runs (4 atoms): from 4 s (8×8×8 k-mesh, spin-polarised, light settings) to 9 s (6×6×6 k-mesh, spin-polarised) on 4 vCPUs (AMD EPYC), summing to 23 s.", "r²SCAN relaxation, 2 runs (4 atoms): 8 s (9×9×9 k-mesh, 5 steps) and 12 s (16×16×16 k-mesh, 4 steps) on 4 vCPUs (AMD EPYC).", "r²SCAN single point with band energies, 4 runs (4 atoms, 9×9×9 k-mesh): from 5 s (bands at 2 k-points) to 8 s (bands at 133 k-points) on 4 vCPUs (AMD EPYC), summing to 24 s.", "Together these used 5.7 vCPU-minutes."]}}